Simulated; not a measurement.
{"formula": "Ti6MnSe2", "space_group": "P-62m", "property": "plasma frequency and Fermi velocity", "method": {"name": "r²SCAN", "program": "The DFT code and BoltzTraP2 26.3.1", "known_error": "In our tests on 28 metals, its plasma frequencies missed the measured ones by 13% in the median and were mostly too high, most of all in the magnets Fe and FeSn, at 1.7 and 2.6 times the measured."}, "notes": ["BoltzTraP2 interpolated the bands from 140 irreducible k-points. The sums over the Fermi surface are at 300 K, without spin–orbit coupling. The plasma frequency is Drude's, unscreened. All electrons are taken to have one mean free path λ, which isn't calculated. Correlations that make electrons heavier are left out.", "These are the figures of the magnetic order that is given, and can change much with that order.", "The remaining notes are on the crystal's structure and ground state.", "r²SCAN can give a metal moments that are too large, or that the real one lacks, and can choose the wrong order."], "structure": {"cell": {"a": 6.926, "c": 3.401}, "sites": [["Ti", "3f", 0.4147, 0, 0], ["Ti", "3g", 0.7521, 0, 0.5], ["Mn", "1a", 0, 0, 0], ["Se", "2d", "1/3", "2/3", 0.5]], "relaxed_in": "r²SCAN", "starting_structure": "a calculated one from the Open Quantum Materials Database"}, "values": {"plasma_frequency_eV": 2.52, "rms_fermi_velocity_1e5_m_per_s": 2.51, "resistivity_times_mean_free_path_1e-16_ohm_m2": 21.1, "lowest_plasma_frequency_eV": 1.82, "highest_plasma_frequency_eV": 3.53, "resistivity_times_mean_free_path_along_best_axis_1e-16_ohm_m2": 11.2, "resistivity_times_mean_free_path_along_worst_axis_1e-16_ohm_m2": 37.5, "spin_polarisation_of_current_percent": 32}, "ground_state": {"method": "r²SCAN", "program": "dft", "energy_above_hull_meV_per_atom": 33, "magnetic_order": "ferromagnetic"}, "notes_on_the_results": {"notes": ["The plasma frequency is 1.82 eV in the ab plane and 3.53 along c, with a root mean square of 2.52.", "The resistivity times λ is 37.5 × 10⁻¹⁶ Ω m² in the ab plane and 11.2 along c, with a harmonic mean of 21.1.", "The mean plasma frequency is 2.05 eV for the majority spin and 1.47 eV for the minority spin, which add in squares. In these sums the two spins have 0.26 and 0.35 states per eV and atom, with root-mean-square velocities of 3.12 and 1.93 × 10⁵ m/s. With one relaxation time, the current's spin polarisation is 32%, in favour of the majority spin."]}, "run_times": {"this_property": ["r²SCAN single point with band energies, 3 runs (9 atoms, 960 k-points, spin-polarised): from 25 s (bands at 64 k-points) to 50 s (bands at 140 k-points) on 16 vCPUs (AMD EPYC), summing to 1.9 min.", "BoltzTraP2, band interpolation and Boltzmann transport, 2 runs (9 atoms, 17 bands): 5 s (64 irreducible k-points) and 6 s (140 irreducible k-points) on 4 vCPUs (AMD EPYC).", "Together these used 31 vCPU-minutes."]}}